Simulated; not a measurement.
{"formula": "Y2Ir2Zn15", "space_group": "R-3m", "property": "orbital make-up of the electronic states", "method": {"name": "r²SCAN, with Löwdin's projections of the states", "program": "our DFT code", "known_error": "In our tests on 61 crystals, our DFT code and VASP agreed within 0.05 eV on a centre and 1 point on a share nine times in ten, but another choice of orbitals often changes a share by 10 to 60% of itself, and typically moves a centre by 0.1 eV, or by 0.3 for an early metal's d and 0.7 for a metal's p."}, "notes": ["Our DFT code projects the states on free atoms' orbitals, made orthogonal by Löwdin's method, and our own script averages over energy, so counts and shares are approximate.", "A shell's centre is the mean energy of the middle 80% of its filled states, over all its element's atoms, and its marks are the means around their 10% and 90% points. Its count includes its share of the bonds, so a formally empty shell has one too.", "In our tests against measurement (in arXiv:1505.05245 and arXiv:2007.11150), r²SCAN put the d states of Zn and Cd 1.6 to 3.2 eV too high.", "Energies are from the Fermi level, and states are counted down to −12 eV, or −17 for Y 4d and Zn 3d. A shell may have gaps between its marks, so its centre is a mean and needn't be a level. Weight in a distant band can pull a mark far out, and the centre too.", "Densities of states are of both spins, and are converged to about 5%, except beside narrow peaks and in dips. Those at the Fermi level are averaged over about 0.1 eV, so beside a steep edge they take in its tail.", "The d shell of Y is wide enough to take in part of the neighbours' states, so its weight in the filled states and at the Fermi level can be too high.", "These states are calculated without spin–orbit coupling, which would split Ir 5d."], "caution": "Some of these results are doubtful; see the notes after them.", "values": {"filled_shells": {"Y 4d": {"electrons_per_atom": 2.8, "centre_eV": -2.31, "lower_mark_eV": -6.8, "upper_mark_eV": -0.4}, "Ir 5d": {"electrons_per_atom": 8.5, "centre_eV": -2.57, "lower_mark_eV": -5.2, "upper_mark_eV": -0.9}, "Zn 3d": {"electrons_per_atom": 10.0, "centre_eV": -7.74, "lower_mark_eV": -8.5, "upper_mark_eV": -7.1}}, "states_at_the_fermi_level_per_eV_per_atom": 0.28, "mean_states_per_eV_per_atom_in_ranges_from_the_fermi_level": {"−1.5 to 0 eV": 0.44, "−0.3 to 0 eV": 0.27, "0 to 0.3 eV": 0.38, "0 to 1.5 eV": 0.29}, "shares_at_the_fermi_level_percent": {"Y 4d": 26, "Ir 5d": 18, "Zn 3d": 2, "the rest": 54}, "states_at_the_fermi_level_per_eV_per_atom_of_its_element": {"Y 4d": 0.69, "Ir 5d": 0.48, "Zn 3d": 0.008}}, "structure": {"cell": {"a": 8.879, "c": 12.865}, "sites": [["Y", "6c", 0, 0, 0.3327], ["Ir", "6c", 0, 0, 0.1094], ["Zn", "9d", 0.5, 0, 0.5], ["Zn", "18f", 0.2827, 0, 0], ["Zn", "18h", 0.1656, 0.8344, 0.4836]], "relaxed_in": "r²SCAN", "starting_structure": "a calculated one from the Alexandria database"}, "ground_state": {"method": "r²SCAN", "program": "our DFT code", "energy_above_hull_meV_per_atom": 41, "magnetic_order": "none"}, "notes_on_the_results": {"notes": ["Within 1.5 eV of the Fermi level the density of states, per eV and atom and averaged over about 0.1 eV, is highest (0.64) at −1.35 eV. It stays above half of that from −1.73 to −0.23 eV, which reaches beyond those 1.5 eV. Within 1.5 eV of the Fermi level it is lowest (0.20) at +0.70 eV.", "The rest of the states lies in shells that aren't named, such as most elements' outer s, or in no orbital, as between the atoms. At the Fermi level it is so large that the named shells are a poor description. Most metals' empty p shells aren't projected on, so their neighbours' counts and shares take in part of that weight."]}, "run_times": {"this_property": ["Our DFT code, r²SCAN single point with density of states (19 atoms, 6×6×6 k-mesh, 10×10×10 k-mesh for the density of states): 50 s on 16 vCPUs (Intel Xeon)."]}}